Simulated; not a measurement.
{"formula": "Sc6N5", "space_group": "C2/m", "property": "orbital make-up of the electronic states", "method": {"name": "r²SCAN, with Löwdin's projections of the states", "program": "our DFT code", "known_error": "In our tests on 61 crystals, our DFT code and VASP agreed within 0.05 eV on a centre and 1 point on a share nine times in ten, but another choice of orbitals often changes a share by 10 to 60% of itself, and typically moves a centre by 0.1 eV, or by 0.3 for an early metal's d and 0.7 for a metal's p."}, "notes": ["Our DFT code projects the states on free atoms' orbitals, made orthogonal by Löwdin's method, and our own script averages over energy, so counts and shares are approximate.", "A shell's centre is the mean energy of the middle 80% of its filled states, over all its element's atoms, and its marks are the means around their 10% and 90% points. Its count includes its share of the bonds, so a formally empty shell has one too.", "What a shell has below the lowest energy that is counted, as in the 2s bands of N, O and F, is left out, so its count can be short.", "Energies are from the Fermi level, and states are counted down to −12 eV. A shell may have gaps between its marks, so its centre is a mean and needn't be a level. Weight in a distant band can pull a mark far out, and the centre too.", "Densities of states are of both spins, and are converged to about 5%, except beside narrow peaks and in dips. Those at the Fermi level are averaged over about 0.1 eV, so beside a steep edge they take in its tail.", "The rest of the states lies in shells that aren't named, such as most elements' outer s, or in no orbital, as between the atoms. Most metals' empty p shells aren't projected on, so their neighbours' counts and shares take in part of that weight.", "The d shell of Sc is wide enough to take in part of the neighbours' states, so its weight in the filled states and at the Fermi level can be too high."], "structure": {"cell": {"a": 5.537, "b": 9.57, "c": 5.535, "beta": 109.65}, "sites": [["Sc", "4i", 0.2388, 0, 0.7618], ["Sc", "8j", 0.2411, 0.1741, 0.2462], ["N", "2a", 0, 0, 0], ["N", "4g", 0, 0.3333, 0], ["N", "4h", 0, 0.1668, 0.5]], "relaxed_in": "r²SCAN", "starting_structure": "a calculated one, made by putting other elements into a structure from the Materials Project or the Crystallography Open Database and relaxing it with the learned potential PET-OMat"}, "values": {"filled_shells": {"Sc 3d": {"electrons_per_atom": 1.5, "centre_eV": -3.31, "lower_mark_eV": -5.2, "upper_mark_eV": -0.6}, "N 2p": {"electrons_per_atom": 4.3, "centre_eV": -3.93, "lower_mark_eV": -5.2, "upper_mark_eV": -2.9}}, "states_at_the_fermi_level_per_eV_per_atom": 0.2, "mean_states_per_eV_per_atom_in_ranges_from_the_fermi_level": {"−1.5 to 0 eV": 0.18, "−0.3 to 0 eV": 0.17, "0 to 0.3 eV": 0.24, "0 to 1.5 eV": 0.31}, "shares_at_the_fermi_level_percent": {"Sc 3d": 91, "N 2p": 6, "the rest": 3}, "states_at_the_fermi_level_per_eV_per_atom_of_its_element": {"Sc 3d": 0.33, "N 2p": 0.026}}, "ground_state": {"method": "r²SCAN", "program": "our DFT code", "energy_above_hull_meV_per_atom": 0, "magnetic_order": "none"}, "notes_on_the_results": {"notes": ["Within 1.5 eV of the Fermi level the density of states, per eV and atom and averaged over about 0.1 eV, is highest (0.67) at −0.80 eV. It stays above half of that from −0.93 to −0.68 eV. Unaveraged, it is under 0.002, as in a gap or a very light band, from about −2.43 to −1.33 eV."]}, "run_times": {"this_property": ["Our DFT code, r²SCAN single point with density of states (11 atoms, 448 k-points, 2,548-point k-mesh for the density of states): 28 s on 16 vCPUs (AMD EPYC)."]}}